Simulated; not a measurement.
{"formula": "Ba2TeBr2F", "space_group": "Ibam", "property": "Bader charges", "method": {"name": "r²SCAN+rVV10, with Bader's analysis of the density", "program": "our DFT code", "known_error": "In our tests on over 100 crystals, our DFT code's and VASP's mean charges of an element differed by 0.01 e in the median, and by about 0.3 e at most, in perchlorates, where our DFT code's match a calculation with all the electrons."}, "notes": ["A Bader charge is not an oxidation state: in a salt it's usually smaller, and in an alloy it also counts how the atoms share the space.", "Our own script averages the atoms' charges, and gives any maximum of the density on a bond between two like atoms of a non-metal or metalloid to those atoms.", "Electrons between the atoms, as in an electride, count as an atom's unless the density has a maximum there.", "The values leave out spin–orbit coupling.", "The remaining notes are on the crystal's structure and ground state.", "Without a U, r²SCAN+rVV10 can turn an insulating oxide or halide with moments into a metal.", "r²SCAN+rVV10 can give a metal moments that are too large, or that the real one lacks, and can choose the wrong order."], "caution": "The crystal's structure or ground state is in some doubt; see the notes after the results.", "structure": {"cell": {"a": 8.772, "b": 14.473, "c": 6.155}, "sites": [["Ba", "8j", 0.1789, 0.394, 0], ["Te", "4a", 0, 0, 0.25], ["Br", "8j", 0.1642, 0.6881, 0], ["F", "4b", 0.5, 0, 0.25]], "relaxed_in": "r²SCAN+rVV10", "starting_structure": "a calculated one from the Alexandria database"}, "values": {"mean_charges_e": {"Ba": 1.56, "Te": -0.69, "Br": -0.78, "F": -0.86}, "mean_basin_volumes_Å3": {"Ba": 26.3, "Te": 47.3, "Br": 40.4, "F": 14.8}}, "ground_state": {"method": "r²SCAN+rVV10", "program": "our DFT code", "energy_above_hull_meV_per_atom": 64, "magnetic_order": "ferromagnetic", "kind_of_order_is_decided_in_this_method": false}, "notes_on_the_results": {"notes": ["The remaining notes are on the crystal's structure and ground state.", "The magnetic order is undecided, since no order with opposed spins was tried."]}, "run_times": {"this_property": ["Our DFT code, r²SCAN+rVV10 single point with Bader charges (12 atoms, 240 k-points, spin-polarised): 71 s on 16 vCPUs (Intel Xeon)."]}}